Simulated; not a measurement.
{"subject": "Segregation of S in place of Ir to the Σ3 (112)[1-10] symmetric tilt boundary of IrAl (CsCl type)", "series": ["Guests in place of Ir at the Σ3 (112)[1-10] symmetric tilt boundary of IrAl (CsCl type), in which the guest changes", "S in place of Ir at the grain boundaries of IrAl (CsCl type), in which the boundary changes"], "method": "Plane-wave PAW r²SCAN, at a cutoff of 570 eV, with no spin–orbit coupling, zero-point energy or entropy. The periodic cell has 160 sites and one guest for every 0.88 nm² of the boundary, 9.9 Å from its images. Its size is fixed, and its second boundary, whose atoms are held, is 12.4 Å away. The learned potential PET-MAD proposed forms at the boundary from 30 starts. r²SCAN relaxed 3 of those forms, mostly the likeliest to be lowest. The perfect crystal, in a cell of 128 sites, was searched likewise. Throughout, the perfect crystal included, the guest replaces one Ir atom. It may prefer another sort of site, which isn't compared here. A guest beside a vacancy wasn't tried, and a large one may lie lower there. Relaxations ran to 0.015 eV/Å, looser than the program's default, on 4 k-points with a Gaussian smearing of 0.25 eV. Each energy is a single point on 27 k-points, at a smearing of 0.15 eV, with a search for lower electronic states, extrapolated to no smearing. In those the program solves a few k-points and interpolates to the rest, which isn't its default, and the search's trials take a coarser mesh. The other cells' meshes are about as dense. The other methods are such single points on r²SCAN's lowest structures, scaled to their own volume of IrAl: PBEsol (330 eV, lengths × 0.9984) and RPBE (330 eV, lengths × 1.0128). Neighbours are an element's atoms up to 1.25 times as far as its nearest. A segregation energy is a form's energy less that of the guest's lowest form in the perfect crystal, so a negative one means that the boundary binds it. The perfect crystal's lowest form was also relaxed in r²SCAN in a cell of 432 sites. That changes its lowest energy by -0.23 eV in r²SCAN, and the segregation energies count from there. PBEsol and RPBE take r²SCAN's change. Whether the guest would dissolve or precipitate isn't tested.", "known_errors": "In our tests on 6 cases in conducting compounds, twice the area moved the lowest segregation energy by 0.03 eV on average (3% of the mean size, and at most 0.05 eV), and the change in the work of separation by 0.02 eV on average (2% of the mean size, and at most 0.03 eV). Harder searches on other potentials found a form over 0.05 eV lower, in the bulk or at the boundary, in 1 of 20 random cases, and on the faces in 1 of 20. The wider cells were of NiAl, RuAl and TiN, the searches were in those, ZrN and TaN, and neither had a silicide or an antisite. Perfect IrAl is barely stable against vacancies, and in r²SCAN slightly unstable. ", "lab_check": "Too few measurements could be compared to pass or fail our segregation energies in conducting compounds. Against the only one, a loosely measured free energy in NiAl, r²SCAN bound the guest too strongly, by 438% of the measured size.", "clean_boundary": {"method": "r²SCAN", "crystal": "CsCl type", "sigma": 3, "disorientation_deg": 60.0, "energy_J_m2": 0.603, "excess_volume_A": 0.17, "work_of_separation_J_m2": 4.16, "roomiest_hole_radius_A": 1.9, "roomiest_hole_radius_in_the_bulk_A": 1.67, "repeat_in_coincidence_cells": 1, "found_by": "A search of 1,282 trials on interatomic potentials, ranked by the learned PET-MAD, varied the grains' slide, the boundary's number of atoms and its repeat, at the crystal's composition. r²SCAN relaxed the lowest candidates, and this is the lowest of those that ended soundly, or the simplest that ties with it."}, "in_the_perfect_crystal": [{"form": "in place of Ir", "r²SCAN": {"site_without_the_guest": {"neighbours": "8 Al at a mean 2.59 Å and 6 Ir at a mean 2.99 Å", "Voronoi_volume_A3": 13.4}, "guest_off_that_site_A": 0.62, "guest_to_neighbours_A": {"Al": [2.34, 2.35, 2.36, 2.36, 2.9, 2.91, 2.91, 2.92], "Ir": [2.46]}, "guest_Voronoi_volume_A3": 13.2, "largest_move_of_the_host_A": 0.08, "guest_Bader_charge_e": -1.55}}], "at_the_boundary": [{"form": "in place of Ir, 0.8 Å from the plane", "such_places_per_nm2": 9.11, "r²SCAN": {"site_without_the_guest": {"neighbours": "7 Al at a mean 2.59 Å and 6 Ir at a mean 2.95 Å", "Voronoi_volume_A3": 13.9}, "guest_off_that_site_A": 0.72, "guest_to_neighbours_A": {"Al": [2.3, 2.35, 2.64, 2.69], "Ir": [2.32]}, "guest_Voronoi_volume_A3": 14.2, "largest_move_of_the_host_A": 0.23, "guest_Bader_charge_e": -1.38, "segregation_energy_eV": -1.17}}, {"form": "in place of Ir, on the plane (the roomiest site)", "such_places_per_nm2": 4.56, "r²SCAN": {"site_without_the_guest": {"neighbours": "8 Al at a mean 2.63 Å and 6 Ir at a mean 3.05 Å", "Voronoi_volume_A3": 14.2}, "guest_off_that_site_A": 0.96, "guest_to_neighbours_A": {"Al": [2.33, 2.33, 2.52, 2.72, 2.73], "Ir": [2.35, 2.35]}, "guest_Voronoi_volume_A3": 14.3, "largest_move_of_the_host_A": 0.17, "guest_Bader_charge_e": -1.37, "segregation_energy_eV": -0.59}}, {"form": "in place of Ir, 1.6 Å from the plane (the tightest site)", "such_places_per_nm2": 9.11, "r²SCAN": {"site_without_the_guest": {"neighbours": "8 Al at a mean 2.60 Å and 6 Ir at a mean 3.00 Å", "Voronoi_volume_A3": 13.5}, "guest_off_that_site_A": 1.0, "guest_to_neighbours_A": {"Al": [2.17, 2.23, 2.54, 2.7], "Ir": [2.48, 2.61]}, "guest_Voronoi_volume_A3": 13.8, "largest_move_of_the_host_A": 0.36, "guest_Bader_charge_e": -1.51, "segregation_energy_eV": -0.54}}], "lowest_form": {"segregation_energy_eV": {"r²SCAN": -1.17, "PBEsol": -1.0, "RPBE": -0.97}, "agreement": "The methods agree on the sign. In r²SCAN, PBEsol and RPBE the boundary binds the guest. They span 0.20 eV, or 17% of the largest."}, "cohesion": {"method": "The cell is parted at a cut whose work is within 3% of the least that was found for the clean boundary, by 13 Å of vacuum, with a dipole correction, and relaxed. The change in the work of separation is the guest's energy on the faces less that in its lowest form at the boundary (Rice and Wang's measure), so a positive one strengthens it and a negative one embrittles it. This is ideal brittle parting, with no plasticity, and it matters only as far as the guest gathers there. r²SCAN relaxed 3 of the potential's forms on the faces.", "lab_check": "Too few measurements could be compared to pass or fail our changes to cohesion in conducting compounds. r²SCAN had the right sign for 0 of 2 guests that mechanical tests find to strengthen NiAl's boundaries, or for 2 of 2 with the guest left where the cut finds it. No other compound was checked.", "with_the_guest_in_its_lowest_form_on_or_just_under_either_face": {"form": "0.8 Å beyond the outermost plane of a face that ends in Al and Ir, with one Ir site left empty 2.2 Å away", "r²SCAN": {"site_without_the_guest": {"neighbours": "5 Al at a mean 2.51 Å and 3 Ir at a mean 2.92 Å"}, "guest_off_that_site_A": 2.18, "guest_to_neighbours_A": {"Al": [2.27], "Ir": [2.42, 2.44]}, "largest_move_of_the_host_A": 0.24, "guest_Bader_charge_e": -0.89, "change_in_work_function_eV": 0.0, "segregation_energy_eV": -4.86}, "change_in_work_of_separation_eV_per_guest": {"r²SCAN": -3.69, "PBEsol": -3.42, "RPBE": -3.24}, "at_this_coverage": {"r²SCAN": {"J_m2": -0.67, "percent_of_the_clean_work": -16.2}}, "agreement": "The methods agree on the sign. In r²SCAN, PBEsol and RPBE it lowers the work of separation of the boundary. They span 0.45 eV, or 12% of the largest."}, "with_the_guest_left_where_that_cut_finds_it": "the same form"}, "structure": {"about": "The lowest form at the boundary, relaxed in r²SCAN, in Å, from the guest outwards. The boundary is normal to z.", "cell": [[8.467, 5.185, 0.0], [-8.467, 5.185, 0.0], [0.0, 0.0, 24.784]], "atoms": "S 0.00 0.00 0.00; Al -2.05 -0.55 0.88; Ir 0.32 0.53 2.23; Al 0.29 -2.27 -0.53; Al 2.47 -0.47 0.83; Al -1.76 1.23 -1.63; Al 0.30 -0.45 -2.86; Ir -1.87 -1.37 -1.78; Al 0.29 2.89 -0.50; Ir -1.99 2.17 0.89; Al 2.33 1.23 -1.62; Al 0.27 -2.18 2.17; Ir 2.44 -1.34 -1.74; Ir 2.47 2.15 0.86; Ir 0.29 2.14 -2.94; Ir -1.85 -3.09 0.85; Al 0.28 3.04 2.16; Ir 2.35 -3.05 0.84; Ir -3.94 0.40 -0.55; Al -1.84 1.32 3.34; Ir -1.83 -1.29 3.36; Ir 0.29 -3.06 -2.95; Al 2.41 1.32 3.35; Ir 2.40 -1.30 3.37; Ir -1.81 0.39 -4.15; Ir 4.51 0.39 -0.53; Ir -1.82 3.83 -1.67; Al -3.95 -2.23 -0.52; Ir -3.97 0.46 2.23; Al 0.28 -0.42 4.58; Al -1.84 -3.94 -1.66; Ir 2.39 0.38 -4.15; Ir 0.29 -4.82 -0.53; Al -3.95 -0.49 -2.92; Al -3.96 -2.17 2.19; Al -1.85 -2.20 -4.14; Al 4.50 -2.22 -0.52; Ir 4.52 0.44 2.22; Ir 0.28 2.18 4.63; Ir 0.28 -4.77 2.21; Al 2.42 -2.20 -4.13; Ir -3.91 2.09 -2.96; Al 4.53 -0.49 -2.91; Al -1.82 2.99 -4.13; Al 4.49 -2.15 2.18; Al -1.83 -3.88 3.34; Ir -1.84 3.90 3.38; Al 0.29 1.27 -5.36; Ir 0.28 -3.01 4.62; Ir 0.29 -1.33 -5.36; Al 0.29 4.71 -2.91; Al 2.39 2.99 -4.13; Ir 4.47 2.08 -2.95; Al -3.95 -0.42 4.59; Ir -1.83 0.44 5.82; Al -6.06 -0.46 0.84; Ir 2.40 0.44 5.82; Al -6.06 1.27 -1.67; Ir -6.06 -1.34 -1.68; Al 4.52 -0.43 4.59; Al -1.84 -2.15 5.81; Ir -3.95 2.17 4.63; Al 0.28 4.76 4.59; Ir 0.29 3.88 -5.39; Al 2.40 -2.15 5.81; Al 0.29 -3.91 -5.36; Al 6.62 -0.48 0.84; Al -3.93 1.26 -5.36; Ir -3.95 -1.33 -5.37; Al -1.83 3.04 5.81; Ir 4.52 2.17 4.63; Al -1.83 -0.46 -6.58; Al 2.40 3.04 5.81; Al 2.40 -0.46 -6.58; Ir -6.07 -1.28 3.38; Al -6.08 1.31 3.34; Al 4.51 1.26 -5.36; Ir 4.53 -1.33 -5.37; Ir -1.83 2.14 -6.58; Ir 0.28 -1.29 7.04; Al 0.28 1.31 7.04; Ir 2.40 2.14 -6.58; Ir -6.06 0.39 -4.15; Ir -1.84 -3.05 -6.58; Ir 2.41 -3.05 -6.58; Ir 0.29 0.42 -7.78; Ir 6.63 0.39 -4.14; Al 0.28 -3.88 7.04; Ir 0.28 3.90 7.04; Al 0.29 -2.17 -7.80; Ir -3.95 -1.29 7.04; Al -3.95 1.31 7.04; Al 0.29 3.02 -7.81; Ir -6.07 0.45 5.83; Ir 4.52 -1.29 7.04; Al 4.52 1.31 7.04; Al -1.83 -0.42 8.27; Al 2.40 -0.42 8.27; Ir -1.83 2.17 8.26; Ir -3.95 0.42 -7.78; Ir 6.63 0.44 5.83; Ir 2.40 2.17 8.26; Al -6.07 -0.45 -6.59; Ir -1.83 -3.01 8.26; Ir 4.52 0.42 -7.78; Al -3.95 -2.17 -7.81; Ir 2.40 -3.01 8.26; Ir 0.28 -4.76 -7.79; Al 4.52 -2.17 -7.81; Ir -1.83 -1.30 -9.03; Al -1.83 1.29 -9.06; Al 6.64 -0.45 -6.59; Ir 2.40 -1.29 -9.03; Al 2.40 1.29 -9.06; Ir 0.28 0.44 9.45; Al 0.28 -2.15 9.49; Al 0.28 3.04 9.49; Ir -1.83 3.89 -9.03; Al -1.83 -3.89 -9.06; Al 0.28 -0.40 -10.22; Ir -3.95 0.44 9.46; Al -6.07 -0.42 8.27; Ir 0.28 2.18 -10.19; Ir 4.52 0.44 9.46; Al -3.95 -2.15 9.49; Ir 0.28 -4.74 9.46; Al 6.63 -0.42 8.27; Ir 0.29 -3.01 -10.19; Al 4.52 -2.15 9.49; Ir -1.83 -1.28 10.71; Ir -6.06 -1.30 -9.03; Al -3.95 -0.40 -10.22; Al -1.83 1.30 10.74; Al -6.06 1.29 -9.06; Ir 2.40 -1.28 10.71; Al 2.40 1.30 10.74; Ir -3.95 2.18 -10.19; Al 4.52 -0.40 -10.22; Al 0.29 4.78 -10.22; Ir 4.52 2.18 -10.19; Ir -1.83 3.90 10.71; Al -1.83 -3.88 10.74; Ir -1.83 0.47 -11.55; Ir 2.40 0.47 -11.55; Al -1.83 -2.12 -11.55; Al 0.28 -0.40 11.90; Al 2.40 -2.12 -11.55; Ir 0.28 2.18 11.86; Al -1.83 3.07 -11.55; Al 2.40 3.07 -11.55; Ir 0.29 -3.01 11.86; Ir -6.07 -1.28 10.71; Al -6.07 1.30 10.74; Al -3.95 -0.40 11.90; Ir -3.95 2.18 11.86; Al 4.52 -0.40 11.90; Al 0.29 4.78 11.90; Ir 4.52 2.18 11.86; Ir -6.07 0.47 -11.55; Ir 6.64 0.47 -11.55"}, "run_times": ["relaxations with the learned potential PET-MAD, which propose the guest's sites, 3 runs (128 to 160 atoms): 58 to 219 s each on 16 vCPUs (AMD EPYC).", "r²SCAN relaxation, 8 runs (128 to 160 atoms): 102 to 1,183 s each on 8 vCPUs (AMD EPYC, Intel Xeon).", "r²SCAN single point, with a search for lower electronic states, in the DFT code, 6 runs (128 to 160 atoms): 34 to 83 s each on one H200.", "r²SCAN single point, with a search for lower electronic states, in the DFT code, 2 runs (128 atoms): 296 to 322 s each on 16 vCPUs (AMD EPYC).", "PBEsol stresses of the perfect crystal, for its lattice, in the DFT code (2 atoms): 8 s on 16 vCPUs (AMD EPYC).", "PBEsol single point, with a search for lower electronic states, in the DFT code, 6 runs (128 to 160 atoms): 16 to 25 s each on one H200.", "RPBE stresses of the perfect crystal, for its lattice, in the DFT code (2 atoms): 8 s on 16 vCPUs (AMD EPYC).", "RPBE single point, with a search for lower electronic states, in the DFT code, 6 runs (128 to 160 atoms): 18 to 29 s each on one H200.", "r²SCAN single point, with a search for lower electronic states, in the DFT code, 5 runs (128 to 432 atoms): 36 to 110 s each on one H100.", "r²SCAN relaxation, 6 runs (160 atoms): 16 to 26 s each on one H200.", "r²SCAN relaxation (432 atoms): 26 s on one H100."]}